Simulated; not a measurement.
{"formula": "MgSn3Te4", "space_group": "P4/mmm", "property": "plasma frequency and Fermi velocity", "method": {"name": "r²SCAN+rVV10", "program": "The DFT code and BoltzTraP2 26.3.1", "known_error": "In our tests on 28 metals, its plasma frequencies missed the measured ones by 13% in the median and were mostly too high, most of all in the magnets Fe and FeSn, at 1.7 and 2.6 times the measured."}, "caution": "Some of these results are doubtful; see the notes after them.", "structure": {"cell": {"a": 4.432, "c": 12.427}, "sites": [["Mg", "1a", 0, 0, 0], ["Sn", "1b", 0, 0, 0.5], ["Sn", "2h", 0.5, 0.5, 0.2464], ["Te", "1c", 0.5, 0.5, 0], ["Te", "1d", 0.5, 0.5, 0.5], ["Te", "2g", 0, 0, 0.2389]], "relaxed_in": "r²SCAN+rVV10", "starting_structure": "a calculated one from the Alexandria database"}, "values": {"plasma_frequency_eV": null, "rms_fermi_velocity_1e5_m_per_s": null, "resistivity_times_mean_free_path_1e-16_ohm_m2": null}, "ground_state": {"method": "r²SCAN+rVV10", "program": "dft", "energy_above_hull_meV_per_atom": 32, "magnetic_order": "none"}, "notes_on_the_results": {"notes": ["BoltzTraP2 interpolated the bands from 1397 irreducible k-points. The sums over the Fermi surface are at 300 K, without spin–orbit coupling. The plasma frequency is Drude's, unscreened. All electrons are taken to have one mean free path λ, which isn't calculated. Correlations that make electrons heavier are left out. The figures below failed a check, so they are only a guide, and aren't given as values.", "The plasma frequency is 0.43 eV in the ab plane and 0.47 along c, with a root mean square of 0.45. The root-mean-square velocity is 5.14 × 10⁵ m/s. On their own k-mesh, these sums have 0.009 states per eV and atom at the Fermi level.", "The resistivity times λ is 2100 × 10⁻¹⁶ Ω m² in the ab plane and 1100 along c, with a harmonic mean of 1600. A product of over 999 isn't given as a value, since it is only rough, and the k-mesh's noise can make it far too low.", "With under 0.02 states per eV and atom at the Fermi level the sums are unsure, since the k-meshes may miss or misjudge such small pockets of carriers."]}, "run_times": {"this_property": ["r²SCAN+rVV10 single point with band energies (8 atoms, 196 k-points, bands at 44 k-points): 13 s on 4 vCPUs (AMD EPYC).", "r²SCAN+rVV10 single point with band energies, 8 runs (8 atoms, 196 k-points): from 9 s (bands at 98 k-points) to 73 s (bands at 1,397 k-points) on 16 vCPUs (AMD EPYC), summing to 2.9 min.", "BoltzTraP2, band interpolation and Boltzmann transport, 5 runs (8 atoms): from 5 s (6 bands, 544 irreducible k-points) to 14 s (6 bands, 1,397 irreducible k-points) on 4 vCPUs (Intel Xeon), summing to 39 s.", "Together these used 50 vCPU-minutes."]}}